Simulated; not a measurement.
{"guest": "Sb", "face": "Cu(100)", "about": "Sb in place of Cu, from the face inwards. That bears on whether it gathers at the face of a growing film of Cu, or is buried in it.", "method": "Plane-wave PAW DFT in VASP 6.6.1, with its usual datasets at 450 eV. rev-vdW-DF2 made the structures, from the proposals of the learned potential PET-MAD. RPBE, BEEF-vdW and r²SCAN+rVV10 are single points on those, with all lengths scaled to each one's own lattice. The face is an ideal one, in a small cell with no other defect, and energies are electronic unless they say otherwise. The slab is Cu63, 10.8 Å thick with its lowest 18 atoms held, in a cell of 0.59 nm² by 24.3 Å. Its k-mesh is 3×3 for structures and 7×7 for energies, which are extrapolated from a Gaussian smearing of 0.2 eV, and have a dipole correction. The slab's runs have no spin, and each state was tested for a magnet from one start in rev-vdW-DF2. Against rev-vdW-DF2's, lengths are +2.0% in RPBE, +1.6% in BEEF-vdW, -1.0% in r²SCAN+rVV10. The guest is counted from SbH3 less 3/2 H2, in the gas, and the atom that it replaces from solid Cu.", "search": "One Cu atom was replaced in each of 4 of its planes. At each site, PET-MAD relaxed 32 starts up to 1.5 Å off the site, and DFT the lowest one or two that stayed within 2.4 Å of it and left the other atoms on theirs. Any structure in which whole planes of the film had slid was set aside, even if lower, since these values are for the unfaulted film. The guest may be lower between the atoms, on top of the face, or where a neighbour has filled the site, none of which is sought here, and nor is any barrier.", "known_errors": ["Our check against measurements, mostly quoted ones, had only lone atoms in pure metals, with no halogen and only two on a lattice site. It added the interstitials' zero-point energies. For the deepest H's energy against the enthalpy of solution in the bulk, in 14 cases (H), rev-vdW-DF2 was off by a mean 0.11 eV (24% of their mean size), and by 21% in the changes between them, which met our mark. The first figure is 42% in RPBE, 52% in BEEF-vdW and 23% in r²SCAN+rVV10. For the face's state against the deepest, beside the enthalpy of segregation, in 15 cases (C, S, Si and H), rev-vdW-DF2 was off by a mean 0.29 eV (23% of their mean size), and by 56% in the changes between them, which missed our mark. The first figure is 25% in RPBE, 25% in BEEF-vdW and 30% in r²SCAN+rVV10. Those on a lattice site were off by 0.70 eV (50%) and 0.75 eV (79%), against measurements that we had marked beforehand as weak.", "In random samples, the differences between a case's states and tops moved by a mean 0.01 eV (1% of their mean size) and at most 0.10 eV, in 174 cases, with two more k-points each way in rev-vdW-DF2. Lone atoms' formation energies then moved by a mean 0.01 eV (1% of their mean size) and at most 0.14 eV, in 171 cases. The Bader charges' grid wasn't tested.", "Our DFT code, a second code with its own datasets, differed on the energies between states and tops by a mean 0.02 eV (1% of their mean size) and at most 0.14 eV, in 122 cases, and in r²SCAN+rVV10 by a mean 0.02 eV (1% of their mean size) and at most 0.15 eV, in 122 cases. It didn't repeat the formation energies.", "On lattice sites, a larger slab moved those differences in rev-vdW-DF2 by a mean 0.11 eV (13% of their mean size) and at most 0.53 eV, in 18 cases, and the formation energies by a mean 0.09 eV (5% of their mean size) and at most 0.59 eV, in 20 cases.", "Between the atoms, a larger slab moved those differences in rev-vdW-DF2 by a mean 0.08 eV (4% of their mean size) and at most 0.37 eV, in 9 cases, and the formation energies by a mean 0.05 eV (4% of their mean size) and at most 0.20 eV, in 9 cases.", "With three times the starts, on the same potential, 1 of 119 states and 1 of 15 tops were new or over 0.05 eV lower."], "sites": [{"site_under_the_outermost_atoms_Å": 0.0, "the_guest_lies": "in the site", "formation_energy_eV": {"rev-vdW-DF2": -2.48, "RPBE": -1.89, "BEEF-vdW": -2.2, "r²SCAN+rVV10": -2.61, "range": "0.72 eV, 31% of their mean size", "signs": "agree"}, "energy_over_that_at_5.4_Å_eV": {"rev-vdW-DF2": -1.61, "RPBE": -1.38, "BEEF-vdW": -1.34, "r²SCAN+rVV10": -1.88, "range": "0.54 eV, 35% of their mean size", "signs": "agree"}, "in_rev-vdW-DF2": {"move_off_the_site_Å": 0.65, "height_over_the_clean_face's_outermost_atoms_Å": 0.65, "nearest_neighbours_Å": {"Cu": [2.66, 2.66, 2.66, 2.66, 2.96, 2.97, 2.97, 2.97]}, "bader_charge_e": 0.05, "largest_move_of_a_film_atom_Å": 0.07, "it_and_its_neighbours_Å": "Sb 0.00 0.00 0.65; Cu 0.00 2.59 0.05; Cu -2.59 0.00 0.05; Cu 2.59 0.00 0.05; Cu 0.00 -2.59 0.05; Cu -1.26 -1.26 -1.72; Cu -1.26 1.26 -1.72; Cu 1.26 1.26 -1.72; Cu 1.26 -1.26 -1.72"}}, {"site_under_the_outermost_atoms_Å": 1.8, "the_guest_lies": "in the site", "formation_energy_eV": {"rev-vdW-DF2": -0.64, "RPBE": -0.27, "BEEF-vdW": -0.61, "r²SCAN+rVV10": -0.49, "range": "0.37 eV, 74% of their mean size", "signs": "agree"}, "energy_over_that_at_5.4_Å_eV": {"rev-vdW-DF2": 0.22, "RPBE": 0.24, "BEEF-vdW": 0.25, "r²SCAN+rVV10": 0.23, "range": "0.03 eV, 13% of their mean size", "signs": "agree"}, "in_rev-vdW-DF2": {"move_off_the_site_Å": 0.13, "height_over_the_clean_face's_outermost_atoms_Å": -1.62, "nearest_neighbours_Å": {"Cu": [2.62, 2.62, 2.62, 2.62, 2.65, 2.65, 2.65, 2.65, 2.68, 2.68, 2.68, 2.68]}, "bader_charge_e": 0.2, "largest_move_of_a_film_atom_Å": 0.24, "it_and_its_neighbours_Å": "Sb 0.00 0.00 -1.62; Cu 0.00 -2.62 -1.66; Cu 2.62 0.00 -1.66; Cu -2.62 0.00 -1.66; Cu 0.00 2.62 -1.66; Cu 1.35 -1.35 0.21; Cu -1.35 -1.35 0.21; Cu -1.35 1.35 0.21; Cu 1.35 1.35 0.21; Cu 1.31 1.31 -3.55; Cu 1.31 -1.31 -3.55; Cu -1.31 1.31 -3.55; Cu -1.31 -1.31 -3.55"}}, {"site_under_the_outermost_atoms_Å": 3.6, "the_guest_lies": "in the site", "formation_energy_eV": {"rev-vdW-DF2": -0.84, "RPBE": -0.48, "BEEF-vdW": -0.84, "r²SCAN+rVV10": -0.68, "range": "0.36 eV, 51% of their mean size", "signs": "agree"}, "energy_over_that_at_5.4_Å_eV": {"rev-vdW-DF2": 0.02, "RPBE": 0.03, "BEEF-vdW": 0.02, "r²SCAN+rVV10": 0.05, "range": "0.03 eV, of values near zero", "signs": "too near zero to tell"}, "in_rev-vdW-DF2": {"move_off_the_site_Å": 0.08, "height_over_the_clean_face's_outermost_atoms_Å": -3.47, "nearest_neighbours_Å": {"Cu": [2.62, 2.62, 2.62, 2.62, 2.66, 2.66, 2.66, 2.66, 2.67, 2.67, 2.67, 2.68]}, "bader_charge_e": 0.16, "largest_move_of_a_film_atom_Å": 0.21, "it_and_its_neighbours_Å": "Sb 0.00 0.00 -3.47; Cu 2.62 0.00 -3.46; Cu 0.00 2.62 -3.46; Cu 0.00 -2.62 -3.46; Cu -2.62 0.00 -3.46; Cu 1.32 1.32 -5.37; Cu 1.31 -1.31 -5.37; Cu -1.31 1.32 -5.37; Cu -1.31 -1.31 -5.38; Cu -1.31 -1.31 -1.55; Cu 1.31 -1.31 -1.55; Cu -1.31 1.31 -1.55; Cu 1.31 1.31 -1.55"}}, {"site_under_the_outermost_atoms_Å": 5.4, "the_guest_lies": "in the site", "formation_energy_eV": {"rev-vdW-DF2": -0.86, "RPBE": -0.51, "BEEF-vdW": -0.86, "r²SCAN+rVV10": -0.72, "range": "0.35 eV, 47% of their mean size", "signs": "agree"}, "in_rev-vdW-DF2": {"move_off_the_site_Å": 0.08, "height_over_the_clean_face's_outermost_atoms_Å": -5.28, "nearest_neighbours_Å": {"Cu": [2.62, 2.62, 2.62, 2.62, 2.66, 2.66, 2.66, 2.66, 2.66, 2.66, 2.66, 2.66]}, "bader_charge_e": 0.16, "largest_move_of_a_film_atom_Å": 0.19, "it_and_its_neighbours_Å": "Sb 0.00 0.00 -5.28; Cu 2.62 0.00 -5.28; Cu 0.00 2.62 -5.28; Cu 0.00 -2.62 -5.28; Cu -2.62 0.00 -5.28; Cu 1.32 -1.32 -3.38; Cu 1.32 1.32 -3.38; Cu -1.32 -1.32 -3.38; Cu 1.32 1.32 -7.18; Cu -1.32 1.32 -7.18; Cu -1.32 1.32 -3.38; Cu 1.32 -1.32 -7.18; Cu -1.32 -1.32 -7.18"}}], "doubts": ["Some of these results are doubtful; see the notes after them."], "notes_on_the_results": {"doubts": ["The state at 1.8 Å isn't the lowest that was found. A structure with one of the film's atoms moved by over 1.5 Å lies 0.27 eV lower, in rev-vdW-DF2 on the structures' mesh, and such structures weren't sought for themselves."]}, "run_times": ["rev-vdW-DF2 single points on a crystal at several volumes in VASP (1 atoms): 406 s on 16 vCPUs (AMD EPYC).", "RPBE single points on a crystal at several volumes in VASP (1 atoms): 24 s on 16 vCPUs (AMD EPYC).", "BEEF-vdW single points on a crystal at several volumes in VASP (1 atoms): 333 s on 16 vCPUs (AMD EPYC).", "r²SCAN+rVV10 single points on a crystal at several volumes in VASP (1 atoms): 81 s on 16 vCPUs (AMD EPYC).", "a search with the learned potential PET-MAD, 5 runs (63 atoms): 60 to 101 s each on 16 vCPUs (AMD EPYC).", "rev-vdW-DF2 relaxation of a slab in VASP, with the learned potential PET-MAD choosing the steps, 7 runs (63 atoms): 574 to 1,035 s each on 16 vCPUs (AMD EPYC, Intel Xeon).", "rev-vdW-DF2 single point on a slab in VASP, with Bader's charges by critic2, 5 runs (63 atoms): 994 to 3,866 s each on 16 vCPUs (AMD EPYC, Intel Xeon).", "RPBE, BEEF-vdW and r²SCAN+rVV10 single points on a slab in VASP, 5 runs (63 atoms): 4,960 to 8,744 s each on 16 vCPUs (AMD EPYC, Intel Xeon).", "rev-vdW-DF2 test for spin in VASP, 5 runs (63 atoms): 1,215 to 3,982 s each on 16 vCPUs (AMD EPYC, Intel Xeon).", "rev-vdW-DF2 relaxation of a molecule, and its single points in four functionals, in VASP, 2 runs (2 to 4 atoms): 132 to 213 s each on 16 vCPUs (AMD EPYC)."]}